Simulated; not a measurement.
{"material": "amorphous Tb₀.₈B₀.₂O₁.₅ on 4H-SiC", "family": "amorphous insulators on GaN and silicon carbide", "design": {"channel": "4H-SiC", "host": "Tb", "guest": "B", "share": 0.2, "nitrogen": 0}, "what": "one periodic stack of amorphous Tb₀.₈B₀.₂O₁.₅ and 4H-SiC(0001), with two interfaces", "formula": "Tb32B8C120H24O72Si120", "method": "Quenched from the melt with the learned potential PET-MAD, and partly relaxed in r²SCAN (our DFT code) with the channel's inner planes held. The barriers use this stack's line-up, HSE06 edges for the channel, and dielectric-dependent PBE0 edges for the vibrating glass. The channel is two mirrored halves, whose backs are capped with hydrogen and face each other across a gap.", "check_against_measurements": {"summary": "Barriers for holes were compared with 18 photoemission values from three groups, mostly of simple oxides on GaN. A change of insulator within one group's values was 0.63 eV off, against 1.03 eV for predicting no change, but among the metal oxides alone it was hardly better than predicting no change. Barriers for electrons failed the same check (1.6 eV off, no better than no change), and oxynitrides, the interface's own dipole and the other properties are unchecked.", "properties": {"barrier for holes": {"bar": "missed, with an error in a change of 0.63 eV, where 0.5 was allowed and predicting no change gives 1.03", "least_change_taken_as_resolved": "0.65 eV"}}, "failed": {"barrier for electrons": "an error in a change of 1.63 eV, against a bar of 0.50 and 1.60 for predicting no change"}}, "known_limit": "Against 12 measured cases on GaN and SiC, ten of this method's conduction edges were within about 0.8 eV, as often high as low. MgO's was about 3 eV too low, and that of an oxide of Al and Ti 1.5 eV too high. So a change in the barrier for electrons between insulators was no better than predicting none. Where our DFT code holds a lanthanide's 4f shell in the core, it uses pslibrary's PAW files with an added f projector. That projector was set by agreement with VASP, so a repeat in VASP isn't wholly independent.", "caveats": ["The learned potential treated Tb as Y. DFT has Tb with its 4f shell in the core, so the edges leave out any 4f levels.", "By our own rule, a cell is partly crystallised if its cations' strongest Bragg peak is over half a perfect crystal's. Glassy ones have 0.15 to 0.4 of it, and some lie between.", "The hybrid's gaps of these glasses can miss those of real films by about 2 eV either way. Silica's is 9.9 eV against a measured 8.9 (Afanas'ev and Stesmans, 2000), and MgO's barriers on GaN are 2.3 eV for holes and 0.1 for electrons, against a measured 1.2 and 2.8 (Supardan and colleagues, 2019)."], "quench_ps": 13.8, "partly_crystallised": false, "strongest_bragg_peak_of_the_cations": 0.261, "barriers_ev": {"electrons": 0.805, "holes": 1.949}, "r2scan_gap_at_one_k_point_ev": 1.657, "largest_force_left_ev_angstrom": 0.032, "structure_from_learned_potential": {"lattice_angstrom": [[9.228, 5.328, 0.0], [-9.228, 5.328, 0.0], [0.0, 0.0, 45.34]], "sites_fractional": [["Si", 0.9982, 0.4957, 0.6027], ["Si", 0.1642, 0.8361, 0.6049], ["Si", 0.9991, 0.0037, 0.6059], ["Si", 0.1628, 0.336, 0.603], ["Si", 0.3341, 0.6701, 0.6032], ["Si", 0.3389, 0.1689, 0.6053], ["Si", 0.4955, 0.5014, 0.6056], ["Si", 0.6691, 0.835, 0.6061], ["Si", 0.4959, 0.9934, 0.6026], ["Si", 0.6653, 0.3346, 0.6067], ["Si", 0.8292, 0.6672, 0.6044], ["Si", 0.8353, 0.1711, 0.6021], ["C", 0.165, 0.6677, 0.591], ["C", 0.3324, 0.9995, 0.5902], ["C", 0.1687, 0.169, 0.5918], ["C", 0.3305, 0.5019, 0.5905], ["C", 0.5018, 0.832, 0.5899], ["C", 0.5012, 0.3369, 0.5913], ["C", 0.6638, 0.6674, 0.5909], ["C", 0.8329, 0.0017, 0.5909], ["C", 0.6633, 0.1655, 0.5914], ["C", 0.8324, 0.5002, 0.5911], ["C", 0.9976, 0.8358, 0.5911], ["C", 0.9989, 0.3339, 0.5878], ["Si", 0.1662, 0.6669, 0.5489], ["Si", 0.3329, 1.0, 0.5488], ["Si", 0.1671, 0.1668, 0.5495], ["Si", 0.3331, 0.5003, 0.5488], ["Si", 0.5008, 0.8329, 0.5485], ["Si", 0.5005, 0.3342, 0.5495], ["Si", 0.666, 0.6668, 0.5493], ["Si", 0.8332, 0.9997, 0.5491], ["Si", 0.6657, 0.1666, 0.5491], ["Si", 0.8326, 0.4998, 0.5492], ["Si", 0.9995, 0.834, 0.5493], ["Si", 0.9999, 0.3334, 0.5475], ["C", 0.1667, 0.5, 0.5351], ["C", 0.3333, 0.8333, 0.5351], ["C", 0.1667, 1.0, 0.5351], ["C", 0.3333, 0.3333, 0.5351], ["C", 0.5, 0.6667, 0.5351], ["C", 0.5, 0.1667, 0.5351], ["C", 0.6667, 0.5, 0.5351], ["C", 0.8333, 0.8333, 0.5351], ["C", 0.6667, 1.0, 0.5351], ["C", 0.8333, 0.3333, 0.5351], ["C", 0.0, 0.6667, 0.5351], ["C", 0.0, 0.1667, 0.5351], ["Si", 0.1667, 0.5, 0.4933], ["Si", 0.3333, 0.8333, 0.4933], ["Si", 0.1667, 1.0, 0.4933], ["Si", 0.3333, 0.3333, 0.4933], ["Si", 0.5, 0.6667, 0.4933], ["Si", 0.5, 0.1667, 0.4933], ["Si", 0.6667, 0.5, 0.4933], ["Si", 0.8333, 0.8333, 0.4933], ["Si", 0.6667, 1.0, 0.4933], ["Si", 0.8333, 0.3333, 0.4933], ["Si", 0.0, 0.6667, 0.4933], ["Si", 0.0, 0.1667, 0.4933], ["C", 0.1667, 0.6667, 0.4794], ["C", 0.3333, 0.0, 0.4794], ["C", 0.1667, 0.1667, 0.4794], ["C", 0.3333, 0.5, 0.4794], ["C", 0.5, 0.8333, 0.4794], ["C", 0.5, 0.3333, 0.4794], ["C", 0.6667, 0.6667, 0.4794], ["C", 0.8333, 0.0, 0.4794], ["C", 0.6667, 0.1667, 0.4794], ["C", 0.8333, 0.5, 0.4794], ["C", 0.0, 0.8333, 0.4794], ["C", 0.0, 0.3333, 0.4794], ["Si", 0.1667, 0.6667, 0.4378], ["Si", 0.3333, 0.0, 0.4378], ["Si", 0.1667, 0.1667, 0.4378], ["Si", 0.3333, 0.5, 0.4378], ["Si", 0.5, 0.8333, 0.4378], ["Si", 0.5, 0.3333, 0.4378], ["Si", 0.6667, 0.6667, 0.4378], ["Si", 0.8333, 0.0, 0.4378], ["Si", 0.6667, 0.1667, 0.4378], ["Si", 0.8333, 0.5, 0.4378], ["Si", 0.0, 0.8333, 0.4378], ["Si", 0.0, 0.3333, 0.4378], ["C", 1.0, 0.5, 0.424], ["C", 0.1667, 0.8333, 0.424], ["C", 0.0, 0.0, 0.424], ["C", 0.1667, 0.3333, 0.424], ["C", 0.3333, 0.6667, 0.424], ["C", 0.3333, 0.1667, 0.424], ["C", 0.5, 0.5, 0.424], ["C", 0.6667, 0.8333, 0.424], ["C", 0.5, 1.0, 0.424], ["C", 0.6667, 0.3333, 0.424], ["C", 0.8333, 0.6667, 0.424], ["C", 0.8333, 0.1667, 0.424], ["Si", 1.0, 0.5, 0.3823], ["Si", 0.1667, 0.8333, 0.3823], ["Si", 0.0, 0.0, 0.3823], ["Si", 0.1667, 0.3333, 0.3823], ["Si", 0.3333, 0.6667, 0.3823], ["Si", 0.3333, 0.1667, 0.3823], ["Si", 0.5, 0.5, 0.3823], ["Si", 0.6667, 0.8333, 0.3823], ["Si", 0.5, 1.0, 0.3823], ["Si", 0.6667, 0.3333, 0.3823], ["Si", 0.8333, 0.6667, 0.3823], ["Si", 0.8333, 0.1667, 0.3823], ["C", 0.1667, 0.6667, 0.3684], ["C", 0.3333, 0.0, 0.3684], ["C", 0.1667, 0.1667, 0.3684], ["C", 0.3333, 0.5, 0.3684], ["C", 0.5, 0.8333, 0.3684], ["C", 0.5, 0.3333, 0.3684], ["C", 0.6667, 0.6667, 0.3684], ["C", 0.8333, 0.0, 0.3684], ["C", 0.6667, 0.1667, 0.3684], ["C", 0.8333, 0.5, 0.3684], ["C", 0.0, 0.8333, 0.3684], ["C", 0.0, 0.3333, 0.3684], ["H", 0.1667, 0.6667, 0.3448], ["H", 0.3333, 0.0, 0.3448], ["H", 0.1667, 0.1667, 0.3448], ["H", 0.3333, 0.5, 0.3448], ["H", 0.5, 0.8333, 0.3448], ["H", 0.5, 0.3333, 0.3448], ["H", 0.6667, 0.6667, 0.3448], ["H", 0.8333, 0.0, 0.3448], ["H", 0.6667, 0.1667, 0.3448], ["H", 0.8333, 0.5, 0.3448], ["H", 0.0, 0.8333, 0.3448], ["H", 0.0, 0.3333, 0.3448], ["Si", 0.0001, 0.5023, 0.0029], ["Si", 0.1682, 0.8389, 1.0], ["Si", 0.0025, 0.006, 0.9982], ["Si", 0.1711, 0.3411, 0.9979], ["Si", 0.3298, 0.6707, 0.9991], ["Si", 0.3341, 0.169, 0.9973], ["Si", 0.5031, 0.5016, 0.9996], ["Si", 0.6609, 0.832, 0.9995], ["Si", 0.5051, 0.0056, 0.9999], ["Si", 0.6701, 0.3342, 0.9984], ["Si", 0.8342, 0.6706, 0.9996], ["Si", 0.8358, 0.1685, 0.999], ["C", 0.1662, 0.671, 0.0146], ["C", 0.3354, 0.0042, 0.0133], ["C", 0.169, 0.1718, 0.0126], ["C", 0.336, 0.5051, 0.0132], ["C", 0.4976, 0.8352, 0.014], ["C", 0.5013, 0.3332, 0.0129], ["C", 0.6678, 0.6686, 0.014], ["C", 0.8326, 0.9997, 0.0131], ["C", 0.6709, 0.1705, 0.0142], ["C", 0.8325, 0.503, 0.014], ["C", 0.0008, 0.838, 0.0134], ["C", 0.0028, 0.3356, 0.0136], ["Si", 0.1666, 0.6673, 0.0558], ["Si", 0.3337, 0.0012, 0.055], ["Si", 0.1673, 0.1677, 0.0545], ["Si", 0.3338, 0.5007, 0.0548], ["Si", 0.4995, 0.8335, 0.0553], ["Si", 0.4999, 0.3327, 0.0547], ["Si", 0.6669, 0.667, 0.0553], ["Si", 0.8332, 0.9998, 0.0548], ["Si", 0.6674, 0.1674, 0.0552], ["Si", 0.833, 0.5003, 0.0555], ["Si", 0.0, 0.8345, 0.0551], ["Si", 0.0006, 0.3335, 0.0553], ["C", 0.1667, 0.5, 0.0693], ["C", 0.3333, 0.8333, 0.0693], ["C", 0.1667, 1.0, 0.0693], ["C", 0.3333, 0.3333, 0.0693], ["C", 0.5, 0.6667, 0.0693], ["C", 0.5, 0.1667, 0.0693], ["C", 0.6667, 0.5, 0.0693], ["C", 0.8333, 0.8333, 0.0693], ["C", 0.6667, 1.0, 0.0693], ["C", 0.8333, 0.3333, 0.0693], ["C", 0.0, 0.6667, 0.0693], ["C", 0.0, 0.1667, 0.0693], ["Si", 0.1667, 0.5, 0.1111], ["Si", 0.3333, 0.8333, 0.1111], ["Si", 0.1667, 1.0, 0.1111], ["Si", 0.3333, 0.3333, 0.1111], ["Si", 0.5, 0.6667, 0.1111], ["Si", 0.5, 0.1667, 0.1111], ["Si", 0.6667, 0.5, 0.1111], ["Si", 0.8333, 0.8333, 0.1111], ["Si", 0.6667, 1.0, 0.1111], ["Si", 0.8333, 0.3333, 0.1111], ["Si", 0.0, 0.6667, 0.1111], ["Si", 0.0, 0.1667, 0.1111], ["C", 0.1667, 0.6667, 0.125], ["C", 0.3333, 0.0, 0.125], ["C", 0.1667, 0.1667, 0.125], ["C", 0.3333, 0.5, 0.125], ["C", 0.5, 0.8333, 0.125], ["C", 0.5, 0.3333, 0.125], ["C", 0.6667, 0.6667, 0.125], ["C", 0.8333, 0.0, 0.125], ["C", 0.6667, 0.1667, 0.125], ["C", 0.8333, 0.5, 0.125], ["C", 0.0, 0.8333, 0.125], ["C", 0.0, 0.3333, 0.125], ["Si", 0.1667, 0.6667, 0.1666], ["Si", 0.3333, 0.0, 0.1666], ["Si", 0.1667, 0.1667, 0.1666], ["Si", 0.3333, 0.5, 0.1666], ["Si", 0.5, 0.8333, 0.1666], ["Si", 0.5, 0.3333, 0.1666], ["Si", 0.6667, 0.6667, 0.1666], ["Si", 0.8333, 0.0, 0.1666], ["Si", 0.6667, 0.1667, 0.1666], ["Si", 0.8333, 0.5, 0.1666], ["Si", 0.0, 0.8333, 0.1666], ["Si", 0.0, 0.3333, 0.1666], ["C", 1.0, 0.5, 0.1804], ["C", 0.1667, 0.8333, 0.1804], ["C", 0.0, 0.0, 0.1804], ["C", 0.1667, 0.3333, 0.1804], ["C", 0.3333, 0.6667, 0.1804], ["C", 0.3333, 0.1667, 0.1804], ["C", 0.5, 0.5, 0.1804], ["C", 0.6667, 0.8333, 0.1804], ["C", 0.5, 1.0, 0.1804], ["C", 0.6667, 0.3333, 0.1804], ["C", 0.8333, 0.6667, 0.1804], ["C", 0.8333, 0.1667, 0.1804], ["Si", 1.0, 0.5, 0.2221], ["Si", 0.1667, 0.8333, 0.2221], ["Si", 0.0, 0.0, 0.2221], ["Si", 0.1667, 0.3333, 0.2221], ["Si", 0.3333, 0.6667, 0.2221], ["Si", 0.3333, 0.1667, 0.2221], ["Si", 0.5, 0.5, 0.2221], ["Si", 0.6667, 0.8333, 0.2221], ["Si", 0.5, 1.0, 0.2221], ["Si", 0.6667, 0.3333, 0.2221], ["Si", 0.8333, 0.6667, 0.2221], ["Si", 0.8333, 0.1667, 0.2221], ["C", 0.1667, 0.6667, 0.236], ["C", 0.3333, 0.0, 0.236], ["C", 0.1667, 0.1667, 0.236], ["C", 0.3333, 0.5, 0.236], ["C", 0.5, 0.8333, 0.236], ["C", 0.5, 0.3333, 0.236], ["C", 0.6667, 0.6667, 0.236], ["C", 0.8333, 0.0, 0.236], ["C", 0.6667, 0.1667, 0.236], ["C", 0.8333, 0.5, 0.236], ["C", 0.0, 0.8333, 0.236], ["C", 0.0, 0.3333, 0.236], ["H", 0.1667, 0.6667, 0.2596], ["H", 0.3333, 0.0, 0.2596], ["H", 0.1667, 0.1667, 0.2596], ["H", 0.3333, 0.5, 0.2596], ["H", 0.5, 0.8333, 0.2596], ["H", 0.5, 0.3333, 0.2596], ["H", 0.6667, 0.6667, 0.2596], ["H", 0.8333, 0.0, 0.2596], ["H", 0.6667, 0.1667, 0.2596], ["H", 0.8333, 0.5, 0.2596], ["H", 0.0, 0.8333, 0.2596], ["H", 0.0, 0.3333, 0.2596], ["Tb", 0.1802, 0.2033, 0.9301], ["Tb", 0.3677, 0.7303, 0.7888], ["O", 0.6652, 0.3262, 0.6422], ["O", 0.8338, 0.3935, 0.77], ["Tb", 0.0052, 0.6344, 0.942], ["O", 0.4791, 0.5083, 0.6409], ["O", 0.9962, 0.3179, 0.681], ["O", 0.2198, 0.0579, 0.7976], ["Tb", 0.9102, 0.1354, 0.8599], ["Tb", 0.9882, 0.6524, 0.6667], ["Tb", 0.587, 0.8226, 0.8786], ["O", 0.4938, 0.9811, 0.8007], ["Tb", 0.8426, 0.0448, 0.6748], ["B", 0.3423, 0.1899, 0.7995], ["Tb", 0.712, 0.1757, 0.7911], ["O", 0.0068, 0.0124, 0.9621], ["O", 0.3607, 0.0704, 0.701], ["O", 0.508, 0.9261, 0.9081], ["Tb", 0.6447, 0.6429, 0.6731], ["O", 0.7763, 0.8311, 0.8571], ["O", 0.6162, 0.5635, 0.7606], ["O", 0.6426, 0.8164, 0.9639], ["O", 0.8087, 0.0194, 0.9034], ["O", 0.378, 0.3873, 0.9129], ["Tb", 0.9322, 0.5025, 0.7305], ["O", 0.6962, 0.3224, 0.8238], ["O", 0.8419, 0.4842, 0.9091], ["O", 0.1709, 0.0096, 0.904], ["O", 0.6017, 0.4332, 0.8712], ["O", 0.517, 0.0181, 0.9645], ["O", 0.6852, 0.3414, 0.963], ["O", 0.1503, 0.2536, 0.7459], ["Tb", 0.2369, 0.7635, 0.8602], ["O", 0.8638, 0.2015, 0.638], ["O", 0.0678, 0.8222, 0.8485], ["O", 0.0474, 0.7188, 0.7507], ["O", 0.4812, 0.9603, 0.6396], ["O", 0.5115, 0.5029, 0.964], ["O", 0.9665, 0.5208, 0.8642], ["Tb", 0.3955, 0.3825, 0.737], ["O", 0.6576, 0.0418, 0.8416], ["Tb", 0.755, 0.8021, 0.8107], ["B", 0.9914, 0.3322, 0.6509], ["Tb", 0.9952, 0.1236, 0.7822], ["O", 0.6864, 0.0898, 0.6972], ["O", 0.9243, 0.8877, 0.7732], ["O", 0.8356, 0.6393, 0.8145], ["Tb", 0.6163, 0.9163, 0.7307], ["O", 0.4189, 0.8283, 0.6847], ["O", 0.9968, 0.4707, 0.6393], ["Tb", 0.5951, 0.4157, 0.9268], ["Tb", 0.8167, 0.8586, 0.9341], ["O", 0.949, 0.782, 0.9084], ["O", 0.0657, 0.845, 0.6954], ["Tb", 0.4236, 0.6045, 0.9336], ["O", 0.3988, 0.8394, 0.7482], ["O", 0.545, 0.594, 0.8265], ["O", 0.3797, 0.2599, 0.8274], ["Tb", 0.0636, 0.8164, 0.7969], ["Tb", 0.2527, 0.8349, 0.7164], ["B", 0.4168, 0.8264, 0.6555], ["Tb", 0.6023, 0.4476, 0.8061], ["O", 0.1429, 0.2312, 0.8739], ["O", 0.0101, 0.0637, 0.71], ["O", 0.9331, 0.2609, 0.8129], ["O", 0.535, 0.1964, 0.9115], ["O", 0.5961, 0.7718, 0.7732], ["O", 0.8202, 0.6617, 0.6404], ["Tb", 0.6991, 0.1285, 0.9281], ["O", 0.4494, 0.8071, 0.8367], ["O", 0.362, 0.6208, 0.8843], ["O", 0.168, 0.8362, 0.9641], ["O", 0.1264, 0.6019, 0.6994], ["O", 0.4521, 0.5463, 0.7024], ["O", 0.1373, 0.3486, 0.6387], ["Tb", 0.3907, 0.4432, 0.8659], ["O", 0.8439, 0.1702, 0.9638], ["O", 0.6379, 0.6754, 0.9084], ["O", 0.9983, 0.0151, 0.6419], ["B", 0.5293, 0.9491, 0.8273], ["O", 0.7368, 0.8355, 0.7034], ["Tb", 0.1814, 0.0542, 0.6731], ["O", 0.8142, 0.5828, 0.7033], ["B", 0.5344, 0.6261, 0.7671], ["O", 0.1779, 0.3519, 0.9621], ["O", 0.6769, 0.842, 0.6422], ["O", 0.1589, 0.6701, 0.8104], ["B", 0.8771, 0.425, 0.8855], ["O", 0.3454, 0.6928, 0.6404], ["Tb", 0.9012, 0.8053, 0.7283], ["Tb", 0.2531, 0.496, 0.6791], ["O", 0.1689, 0.7849, 0.9065], ["O", 0.3287, 0.1628, 0.9609], ["Tb", 0.938, 0.4711, 0.8158], ["O", 0.4298, 0.2648, 0.7762], ["O", 0.3847, 0.5434, 0.7669], ["O", 0.977, 0.032, 0.8255], ["O", 0.7851, 0.0639, 0.7626], ["B", 0.0944, 0.8621, 0.9042], ["Tb", 0.8141, 0.6552, 0.8685], ["Tb", 0.3588, 0.9854, 0.9311], ["O", 0.3111, 0.6707, 0.9637], ["B", 0.1221, 0.1965, 0.7179], ["O", 0.3538, 0.1593, 0.6407], ["Tb", 0.5678, 0.2037, 0.8637], ["Tb", 0.1804, 0.0596, 0.8515], ["O", 0.816, 0.2772, 0.883], ["Tb", 0.546, 0.1454, 0.6727], ["O", 0.3592, 0.0047, 0.8576], ["O", 0.1596, 0.8362, 0.6407], ["O", 0.2312, 0.2724, 0.6974], ["O", 0.8416, 0.6721, 0.9633]]}, "structure_after_r2scan": {"lattice_angstrom": [[9.228, 5.328, 0.0], [-9.228, 5.328, 0.0], [0.0, 0.0, 45.34]], "sites_fractional": [["Si", 0.9985, 0.4926, 0.6026], ["Si", 0.1643, 0.834, 0.6048], ["Si", 0.9993, 0.001, 0.6056], ["Si", 0.1627, 0.3325, 0.603], ["Si", 0.3335, 0.6676, 0.603], ["Si", 0.3396, 0.1664, 0.6052], ["Si", 0.4935, 0.498, 0.6056], ["Si", 0.6689, 0.8322, 0.6061], ["Si", 0.4954, 0.9906, 0.6026], ["Si", 0.6654, 0.3333, 0.6069], ["Si", 0.8299, 0.6649, 0.6044], ["Si", 0.8348, 0.1683, 0.6023], ["C", 0.1648, 0.6655, 0.5911], ["C", 0.3325, 0.9971, 0.5902], ["C", 0.1692, 0.1667, 0.5918], ["C", 0.3297, 0.4994, 0.5905], ["C", 0.5017, 0.8298, 0.5899], ["C", 0.5011, 0.3351, 0.5913], ["C", 0.6635, 0.6644, 0.5912], ["C", 0.8328, 0.9996, 0.591], ["C", 0.663, 0.1635, 0.5917], ["C", 0.8329, 0.4981, 0.5912], ["C", 0.9976, 0.8334, 0.591], ["C", 0.9986, 0.3309, 0.5879], ["Si", 0.1661, 0.6665, 0.5489], ["Si", 0.3329, 0.9995, 0.5488], ["Si", 0.1673, 0.1665, 0.5495], ["Si", 0.3328, 0.4999, 0.5488], ["Si", 0.5008, 0.8325, 0.5485], ["Si", 0.5006, 0.334, 0.5496], ["Si", 0.6659, 0.6662, 0.5494], ["Si", 0.8331, 0.9993, 0.5491], ["Si", 0.6655, 0.1662, 0.5492], ["Si", 0.8327, 0.4994, 0.5492], ["Si", 0.9995, 0.8336, 0.5493], ["Si", 0.9999, 0.3329, 0.5476], ["C", 0.1667, 0.5, 0.5351], ["C", 0.3333, 0.8333, 0.5351], ["C", 0.1667, 1.0, 0.5351], ["C", 0.3333, 0.3333, 0.5351], ["C", 0.5, 0.6667, 0.5351], ["C", 0.5, 0.1667, 0.5351], ["C", 0.6667, 0.5, 0.5351], ["C", 0.8333, 0.8333, 0.5351], ["C", 0.6667, 1.0, 0.5351], ["C", 0.8333, 0.3333, 0.5351], ["C", 0.0, 0.6667, 0.5351], ["C", 0.0, 0.1667, 0.5351], ["Si", 0.1667, 0.5, 0.4933], ["Si", 0.3333, 0.8333, 0.4933], ["Si", 0.1667, 1.0, 0.4933], ["Si", 0.3333, 0.3333, 0.4933], ["Si", 0.5, 0.6667, 0.4933], ["Si", 0.5, 0.1667, 0.4933], ["Si", 0.6667, 0.5, 0.4933], ["Si", 0.8333, 0.8333, 0.4933], ["Si", 0.6667, 1.0, 0.4933], ["Si", 0.8333, 0.3333, 0.4933], ["Si", 0.0, 0.6667, 0.4933], ["Si", 0.0, 0.1667, 0.4933], ["C", 0.1667, 0.6667, 0.4794], ["C", 0.3333, 0.0, 0.4794], ["C", 0.1667, 0.1667, 0.4794], ["C", 0.3333, 0.5, 0.4794], ["C", 0.5, 0.8333, 0.4794], ["C", 0.5, 0.3333, 0.4794], ["C", 0.6667, 0.6667, 0.4794], ["C", 0.8333, 0.0, 0.4794], ["C", 0.6667, 0.1667, 0.4794], ["C", 0.8333, 0.5, 0.4794], ["C", 0.0, 0.8333, 0.4794], ["C", 0.0, 0.3333, 0.4794], ["Si", 0.1667, 0.6667, 0.4378], ["Si", 0.3333, 0.0, 0.4378], ["Si", 0.1667, 0.1667, 0.4378], ["Si", 0.3333, 0.5, 0.4378], ["Si", 0.5, 0.8333, 0.4378], ["Si", 0.5, 0.3333, 0.4378], ["Si", 0.6667, 0.6667, 0.4378], ["Si", 0.8333, 0.0, 0.4378], ["Si", 0.6667, 0.1667, 0.4378], ["Si", 0.8333, 0.5, 0.4378], ["Si", 0.0, 0.8333, 0.4378], ["Si", 0.0, 0.3333, 0.4378], ["C", 1.0, 0.5, 0.424], ["C", 0.1667, 0.8333, 0.424], ["C", 0.0, 0.0, 0.424], ["C", 0.1667, 0.3333, 0.424], ["C", 0.3333, 0.6667, 0.424], ["C", 0.3333, 0.1667, 0.424], ["C", 0.5, 0.5, 0.424], ["C", 0.6667, 0.8333, 0.424], ["C", 0.5, 1.0, 0.424], ["C", 0.6667, 0.3333, 0.424], ["C", 0.8333, 0.6667, 0.424], ["C", 0.8333, 0.1667, 0.424], ["Si", 1.0, 0.5, 0.3823], ["Si", 0.1667, 0.8333, 0.3823], ["Si", 0.0, 0.0, 0.3823], ["Si", 0.1667, 0.3333, 0.3823], ["Si", 0.3333, 0.6667, 0.3823], ["Si", 0.3333, 0.1667, 0.3823], ["Si", 0.5, 0.5, 0.3823], ["Si", 0.6667, 0.8333, 0.3823], ["Si", 0.5, 1.0, 0.3823], ["Si", 0.6667, 0.3333, 0.3823], ["Si", 0.8333, 0.6667, 0.3823], ["Si", 0.8333, 0.1667, 0.3823], ["C", 0.1667, 0.6667, 0.3684], ["C", 0.3333, 0.0, 0.3684], ["C", 0.1667, 0.1667, 0.3684], ["C", 0.3333, 0.5, 0.3684], ["C", 0.5, 0.8333, 0.3684], ["C", 0.5, 0.3333, 0.3684], ["C", 0.6667, 0.6667, 0.3684], ["C", 0.8333, 0.0, 0.3684], ["C", 0.6667, 0.1667, 0.3684], ["C", 0.8333, 0.5, 0.3684], ["C", 0.0, 0.8333, 0.3684], ["C", 0.0, 0.3333, 0.3684], ["H", 0.1667, 0.6667, 0.3448], ["H", 0.3333, 0.0, 0.3448], ["H", 0.1667, 0.1667, 0.3448], ["H", 0.3333, 0.5, 0.3448], ["H", 0.5, 0.8333, 0.3448], ["H", 0.5, 0.3333, 0.3448], ["H", 0.6667, 0.6667, 0.3448], ["H", 0.8333, 0.0, 0.3448], ["H", 0.6667, 0.1667, 0.3448], ["H", 0.8333, 0.5, 0.3448], ["H", 0.0, 0.8333, 0.3448], ["H", 0.0, 0.3333, 0.3448], ["Si", 0.0011, 0.4988, 0.0099], ["Si", 0.1639, 0.834, 0.9999], ["Si", 0.9998, 0.0021, 0.9986], ["Si", 0.1728, 0.3381, 0.9976], ["Si", 0.3313, 0.6678, 0.9996], ["Si", 0.3335, 0.1652, 0.9971], ["Si", 0.5031, 0.4994, 0.9993], ["Si", 0.6606, 0.8312, 1.0], ["Si", 0.503, 0.0023, 0.0005], ["Si", 0.6711, 0.333, 0.9987], ["Si", 0.8327, 0.671, 0.0009], ["Si", 0.8338, 0.1659, 0.9991], ["C", 0.1663, 0.6683, 0.0148], ["C", 0.3326, 0.9998, 0.013], ["C", 0.1682, 0.1688, 0.0122], ["C", 0.336, 0.5023, 0.0131], ["C", 0.4971, 0.8332, 0.0143], ["C", 0.5016, 0.3311, 0.0125], ["C", 0.6661, 0.6668, 0.0142], ["C", 0.832, 0.9988, 0.0132], ["C", 0.6699, 0.1688, 0.0141], ["C", 0.8343, 0.5023, 0.0142], ["C", 0.9999, 0.8361, 0.0139], ["C", 0.003, 0.3324, 0.0136], ["Si", 0.1675, 0.6678, 0.0567], ["Si", 0.3329, 0.0006, 0.0548], ["Si", 0.1676, 0.1672, 0.0544], ["Si", 0.3344, 0.5002, 0.0548], ["Si", 0.4998, 0.833, 0.0554], ["Si", 0.4994, 0.3317, 0.0545], ["Si", 0.6664, 0.6672, 0.0554], ["Si", 0.8325, 0.9992, 0.0548], ["Si", 0.6666, 0.1665, 0.0552], ["Si", 0.8326, 0.5003, 0.0566], ["Si", 1.0, 0.8349, 0.0553], ["Si", 0.0007, 0.332, 0.0562], ["C", 0.1667, 0.5, 0.0693], ["C", 0.3333, 0.8333, 0.0693], ["C", 0.1667, 1.0, 0.0693], ["C", 0.3333, 0.3333, 0.0693], ["C", 0.5, 0.6667, 0.0693], ["C", 0.5, 0.1667, 0.0693], ["C", 0.6667, 0.5, 0.0693], ["C", 0.8333, 0.8333, 0.0693], ["C", 0.6667, 1.0, 0.0693], ["C", 0.8333, 0.3333, 0.0693], ["C", 0.0, 0.6667, 0.0693], ["C", 0.0, 0.1667, 0.0693], ["Si", 0.1667, 0.5, 0.1111], ["Si", 0.3333, 0.8333, 0.1111], ["Si", 0.1667, 1.0, 0.1111], ["Si", 0.3333, 0.3333, 0.1111], ["Si", 0.5, 0.6667, 0.1111], ["Si", 0.5, 0.1667, 0.1111], ["Si", 0.6667, 0.5, 0.1111], ["Si", 0.8333, 0.8333, 0.1111], ["Si", 0.6667, 1.0, 0.1111], ["Si", 0.8333, 0.3333, 0.1111], ["Si", 0.0, 0.6667, 0.1111], ["Si", 0.0, 0.1667, 0.1111], ["C", 0.1667, 0.6667, 0.125], ["C", 0.3333, 0.0, 0.125], ["C", 0.1667, 0.1667, 0.125], ["C", 0.3333, 0.5, 0.125], ["C", 0.5, 0.8333, 0.125], ["C", 0.5, 0.3333, 0.125], ["C", 0.6667, 0.6667, 0.125], ["C", 0.8333, 0.0, 0.125], ["C", 0.6667, 0.1667, 0.125], ["C", 0.8333, 0.5, 0.125], ["C", 0.0, 0.8333, 0.125], ["C", 0.0, 0.3333, 0.125], ["Si", 0.1667, 0.6667, 0.1666], ["Si", 0.3333, 0.0, 0.1666], ["Si", 0.1667, 0.1667, 0.1666], ["Si", 0.3333, 0.5, 0.1666], ["Si", 0.5, 0.8333, 0.1666], ["Si", 0.5, 0.3333, 0.1666], ["Si", 0.6667, 0.6667, 0.1666], ["Si", 0.8333, 0.0, 0.1666], ["Si", 0.6667, 0.1667, 0.1666], ["Si", 0.8333, 0.5, 0.1666], ["Si", 0.0, 0.8333, 0.1666], ["Si", 0.0, 0.3333, 0.1666], ["C", 1.0, 0.5, 0.1804], ["C", 0.1667, 0.8333, 0.1804], ["C", 0.0, 0.0, 0.1804], ["C", 0.1667, 0.3333, 0.1804], ["C", 0.3333, 0.6667, 0.1804], ["C", 0.3333, 0.1667, 0.1804], ["C", 0.5, 0.5, 0.1804], ["C", 0.6667, 0.8333, 0.1804], ["C", 0.5, 1.0, 0.1804], ["C", 0.6667, 0.3333, 0.1804], ["C", 0.8333, 0.6667, 0.1804], ["C", 0.8333, 0.1667, 0.1804], ["Si", 1.0, 0.5, 0.2221], ["Si", 0.1667, 0.8333, 0.2221], ["Si", 0.0, 0.0, 0.2221], ["Si", 0.1667, 0.3333, 0.2221], ["Si", 0.3333, 0.6667, 0.2221], ["Si", 0.3333, 0.1667, 0.2221], ["Si", 0.5, 0.5, 0.2221], ["Si", 0.6667, 0.8333, 0.2221], ["Si", 0.5, 1.0, 0.2221], ["Si", 0.6667, 0.3333, 0.2221], ["Si", 0.8333, 0.6667, 0.2221], ["Si", 0.8333, 0.1667, 0.2221], ["C", 0.1667, 0.6667, 0.236], ["C", 0.3333, 0.0, 0.236], ["C", 0.1667, 0.1667, 0.236], ["C", 0.3333, 0.5, 0.236], ["C", 0.5, 0.8333, 0.236], ["C", 0.5, 0.3333, 0.236], ["C", 0.6667, 0.6667, 0.236], ["C", 0.8333, 0.0, 0.236], ["C", 0.6667, 0.1667, 0.236], ["C", 0.8333, 0.5, 0.236], ["C", 0.0, 0.8333, 0.236], ["C", 0.0, 0.3333, 0.236], ["H", 0.1667, 0.6667, 0.2596], ["H", 0.3333, 0.0, 0.2596], ["H", 0.1667, 0.1667, 0.2596], ["H", 0.3333, 0.5, 0.2596], ["H", 0.5, 0.8333, 0.2596], ["H", 0.5, 0.3333, 0.2596], ["H", 0.6667, 0.6667, 0.2596], ["H", 0.8333, 0.0, 0.2596], ["H", 0.6667, 0.1667, 0.2596], ["H", 0.8333, 0.5, 0.2596], ["H", 0.0, 0.8333, 0.2596], ["H", 0.0, 0.3333, 0.2596], ["Tb", 0.1649, 0.1791, 0.9305], ["Tb", 0.3559, 0.7134, 0.7883], ["O", 0.6669, 0.3285, 0.6425], ["O", 0.8361, 0.373, 0.77], ["Tb", 0.974, 0.6055, 0.9426], ["O", 0.4725, 0.5021, 0.6411], ["O", 0.9969, 0.3144, 0.6814], ["O", 0.222, 0.0258, 0.7992], ["Tb", 0.8972, 0.0968, 0.8604], ["Tb", 0.9923, 0.6459, 0.6663], ["Tb", 0.5713, 0.7898, 0.8775], ["O", 0.4829, 0.961, 0.8024], ["Tb", 0.8425, 0.0362, 0.6745], ["B", 0.3378, 0.1615, 0.8008], ["Tb", 0.7014, 0.1529, 0.7903], ["O", 0.9987, 0.0004, 0.9624], ["O", 0.3662, 0.0708, 0.7014], ["O", 0.4944, 0.8775, 0.9117], ["Tb", 0.6458, 0.6318, 0.6725], ["O", 0.7796, 0.8282, 0.8583], ["O", 0.6056, 0.541, 0.7638], ["O", 0.6439, 0.8192, 0.9643], ["O", 0.8044, 0.9974, 0.9048], ["O", 0.364, 0.3657, 0.9138], ["Tb", 0.937, 0.4908, 0.7304], ["O", 0.6906, 0.2995, 0.8245], ["O", 0.8282, 0.4588, 0.9071], ["O", 0.157, 0.9763, 0.9052], ["O", 0.582, 0.3956, 0.8729], ["O", 0.5135, 0.0119, 0.9652], ["O", 0.7019, 0.354, 0.9635], ["O", 0.1505, 0.2371, 0.7466], ["Tb", 0.2191, 0.7193, 0.8617], ["O", 0.8624, 0.1969, 0.6384], ["O", 0.0525, 0.7891, 0.8514], ["O", 0.0507, 0.7056, 0.7509], ["O", 0.4821, 0.9561, 0.6399], ["O", 0.5104, 0.4987, 0.9637], ["O", 0.9754, 0.4842, 0.8656], ["Tb", 0.3942, 0.3633, 0.7377], ["O", 0.6417, 0.0097, 0.8438], ["Tb", 0.7515, 0.7836, 0.8111], ["B", 0.9923, 0.3269, 0.6511], ["Tb", 0.9891, 0.1027, 0.7821], ["O", 0.6854, 0.0785, 0.6982], ["O", 0.9181, 0.8651, 0.7735], ["O", 0.826, 0.6162, 0.8159], ["Tb", 0.613, 0.8965, 0.7299], ["O", 0.4231, 0.8217, 0.6847], ["O", 0.9993, 0.4658, 0.6393], ["Tb", 0.5733, 0.381, 0.9271], ["Tb", 0.8082, 0.8359, 0.9347], ["O", 0.9345, 0.7495, 0.9095], ["O", 0.0696, 0.8394, 0.6955], ["Tb", 0.4068, 0.5856, 0.9335], ["O", 0.4001, 0.8307, 0.7485], ["O", 0.5538, 0.5793, 0.8332], ["O", 0.371, 0.2321, 0.8287], ["Tb", 0.0533, 0.7911, 0.7985], ["Tb", 0.2562, 0.8302, 0.7164], ["B", 0.4197, 0.8213, 0.6553], ["Tb", 0.5921, 0.4244, 0.8088], ["O", 0.1329, 0.1985, 0.8755], ["O", 0.007, 0.0525, 0.7104], ["O", 0.9176, 0.2268, 0.8134], ["O", 0.5253, 0.1619, 0.9128], ["O", 0.5843, 0.7493, 0.7751], ["O", 0.8241, 0.6594, 0.6405], ["Tb", 0.6902, 0.0954, 0.9292], ["O", 0.4346, 0.7767, 0.8362], ["O", 0.3411, 0.5902, 0.8838], ["O", 0.1522, 0.8142, 0.9643], ["O", 0.1338, 0.5976, 0.6994], ["O", 0.4553, 0.5346, 0.7038], ["O", 0.1361, 0.3407, 0.6389], ["Tb", 0.3721, 0.4102, 0.8671], ["O", 0.8474, 0.1754, 0.964], ["O", 0.6287, 0.6478, 0.9069], ["O", 0.9989, 0.01, 0.6417], ["B", 0.5146, 0.9217, 0.8286], ["O", 0.7379, 0.8232, 0.7026], ["Tb", 0.1833, 0.0489, 0.6723], ["O", 0.8175, 0.5726, 0.7034], ["B", 0.5233, 0.6041, 0.7691], ["O", 0.1791, 0.3468, 0.9618], ["O", 0.6753, 0.8366, 0.6423], ["O", 0.147, 0.6439, 0.8113], ["B", 0.8713, 0.3948, 0.8856], ["O", 0.3448, 0.6884, 0.6404], ["Tb", 0.9025, 0.7942, 0.7279], ["Tb", 0.2581, 0.4889, 0.6786], ["O", 0.1509, 0.7479, 0.9077], ["O", 0.3287, 0.1566, 0.9606], ["Tb", 0.9304, 0.4421, 0.8169], ["O", 0.4245, 0.2409, 0.7776], ["O", 0.3737, 0.5199, 0.7688], ["O", 0.9778, 0.0044, 0.8248], ["O", 0.7771, 0.0368, 0.7631], ["B", 0.0808, 0.8286, 0.9044], ["Tb", 0.787, 0.6285, 0.8699], ["Tb", 0.3465, 0.9484, 0.9314], ["O", 0.3077, 0.6656, 0.9644], ["B", 0.1199, 0.1845, 0.7183], ["O", 0.3573, 0.1565, 0.6405], ["Tb", 0.5596, 0.1732, 0.8647], ["Tb", 0.1735, 0.0273, 0.8532], ["O", 0.8042, 0.2459, 0.8838], ["Tb", 0.5511, 0.1421, 0.6725], ["O", 0.3502, 0.9682, 0.8606], ["O", 0.1609, 0.8351, 0.6408], ["O", 0.2274, 0.2631, 0.6978], ["O", 0.8355, 0.6683, 0.9647]]}, "definitions": "The barrier for holes is the channel's valence edge less the insulator's, and that for electrons is the insulator's conduction edge less the channel's. By our own rule, the glass's valence edge passes over one filled level for every 20 anions, which in oxides usually puts it 0.2 to 0.7 eV under the highest, and with nitrogen can put it further. Its conduction edge passes over up to as many empty levels that are spread over fewer than ten atoms.", "run_times": ["r²SCAN and HSE06 on the channel's crystal in our DFT code (8 atoms): 8 s on 16 vCPUs (Intel Xeon).", "melt, quench and vibrations of the glass with PET-MAD, 6 runs (100 atoms): 1,141 to 2,041 s each on 4 vCPUs (AMD EPYC, Intel Xeon).", "r²SCAN relaxation of the glass in our DFT code, 6 runs (100 atoms): 145 to 652 s each on 16 vCPUs (AMD EPYC).", "levels of the glass in our DFT code, once with HSE06 and twice with dielectric-dependent PBE0, 6 runs (100 atoms): 186 to 471 s each on 16 vCPUs (AMD EPYC, Intel Xeon).", "melt and quench of the insulator on the channel with PET-MAD, 10 runs (280 atoms): 829 to 5,136 s each on 16 vCPUs (AMD EPYC, Intel Xeon).", "r²SCAN relaxation of the stack in our DFT code, 10 runs (376 atoms): 219 to 445 s each on 16 vCPUs (AMD EPYC)."]}